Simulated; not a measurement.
{"formula": "BaV8O21", "space_group": "P-1", "property": "point defect", "of": {"defect": "Cl on O's site", "site": ["O", "2i", 0.0319, 0.8154, 0.4455]}, "method": {"name": "r²SCAN supercell at one k-point, searched from several starting structures in PBEsol, relaxed in VASP, given its energies by single points in our DFT code, corrected for its size, and set against HSE06's band edges", "program": "VASP 6.6.1 for the supercells' structures, with our DFT code for their energies, our DFT code for the band edges and the permittivity, and pydefect 0.10.1 for the correction", "known_error": "Twenty donors' levels were 0.15 eV from measured ones on average, but the seven deeper than 0.1 eV were 0.4 off and the worst 1.4; formation energies were 0.5 eV off for Schottky and Frenkel pairs, nearly all in halides, and a like calculation of neutral oxygen vacancies was 0.8 eV off. All those tests but the oxygen vacancies' had VASP's energies for the supercells, and not our DFT code's. The cells weren't relaxed again in our DFT code, which would usually change the energies only slightly."}, "notes": ["But for a few atoms, the crystal's cell is nearly 2 copies of a smaller one. The smaller cell's bands and phonon branches are folded into this one's zone, so a gap may be direct, or a state or mode lie at Γ, only by that folding.", "Only the nearest neighbours are listed, so longer bonds may be left out. In such a compound of V, HSE06's gap may be too wide as well as too narrow, and the levels' depths err with it. The edges' error also passes into the formation energies of charged states, and of those with a shallow or localised carrier.", "The remaining notes are on the crystal's structure and ground state.", "The gap in r²SCAN is typically 20 to 30% too narrow, by our tests."], "caution": "Some of these results are doubtful; see the notes after them.", "structure": {"cell": {"a": 7.108, "b": 7.745, "c": 14.863, "alpha": 89.04, "beta": 89.86, "gamma": 76.87}, "sites": [["Ba", "2i", 0.2364, 0.053, 0.689], ["V", "2i", 0.0445, 0.8197, 0.9249], ["V", "2i", 0.083, 0.6637, 0.5214], ["V", "2i", 0.0712, 0.6195, 0.7293], ["V", "2i", 0.1568, 0.3772, 0.9275], ["V", "2i", 0.3426, 0.625, 0.0725], ["V", "2i", 0.4306, 0.3813, 0.269], ["V", "2i", 0.4117, 0.3397, 0.4762], ["V", "2i", 0.4553, 0.1803, 0.0753], ["O", "1a", 0, 0, 0], ["O", "1d", 0.5, 0, 0], ["O", "2i", 0.0249, 0.9098, 0.8264], ["O", "2i", 0.0319, 0.8154, 0.4455], ["O", "2i", 0.0639, 0.7698, 0.6242], ["O", "2i", 0.0959, 0.6111, 0.0335], ["O", "2i", 0.1071, 0.5716, 0.8587], ["O", "2i", 0.1423, 0.4236, 0.4667], ["O", "2i", 0.1325, 0.4251, 0.6878], ["O", "2i", 0.1727, 0.3335, 0.2611], ["O", "2i", 0.1913, 0.2344, 0.0492], ["O", "2i", 0.1931, 0.2236, 0.8555], ["O", "2i", 0.303, 0.7777, 0.1427], ["O", "2i", 0.3086, 0.765, 0.9514], ["O", "2i", 0.321, 0.6861, 0.7428], ["O", "2i", 0.3526, 0.5862, 0.523], ["O", "2i", 0.3907, 0.5706, 0.3123], ["O", "2i", 0.3927, 0.4274, 0.1408], ["O", "2i", 0.4026, 0.3872, 0.9652], ["O", "2i", 0.4324, 0.191, 0.5536], ["O", "2i", 0.4489, 0.2289, 0.3752], ["O", "2i", 0.4837, 0.0892, 0.1734]], "relaxed_in": "r²SCAN", "starting_structure": "a calculated one from the Materials Project"}, "values": {"host_band_gap_eV": 2.41, "stable_charges": [1], "further_charges_may_be_stable": true, "transition_levels": [], "formation_energy_with_fermi_level_at_valence_band_top_eV": {"+1": -0.81}, "formation_energy_with_fermi_level_in_mid_gap_eV": 0.4, "growth_for_these_energies": {"favours_the_defect": "most", "chemical_potentials_from_elements_at_0_K_eV": {"Cl": -1.2, "O": -1.18}, "in_equilibrium_with": ["the phases into which the crystal would decompose, in its place", "Cl₂ gas at 1000 K and 1 bar", "solid BaV₂O₆ from the Materials Project", "solid V₂O₅ from our own calculations", "solid BaV₃O₈ from the Materials Project"]}}, "ground_state": {"method": "r²SCAN", "program": "our DFT code", "energy_above_hull_meV_per_atom": 9, "magnetic_order": "none"}, "notes_on_the_results": {"notes": ["Charges from +1 to −1 were calculated, in a supercell of 120 atoms whose images lie 9.2 Å apart. There, at one mean-value k-point, away from Γ, VASP relaxed twelve defect structures with PBEsol, and then, with r²SCAN, the best at each charge that the defect held. A relaxation stops, often at its first step in the second functional, once it is predicted to gain under 4 meV more in the first or 8 meV in the second, and that gain is counted. One that runs out of steps may have up to 50 meV left. The size correction (after Kumagai and Oba) uses a static permittivity of 13 to 31 by axis. Of three sites it is on the one that is lowest at a charge of +1, by 0.71 and 1.52 eV in PBEsol. Its other charges were started only there, and on another site its levels may differ. Of the 22 sites that O has, only three were calculated.", "Aligned by the mean electrostatic potential, HSE06's valence-band top lies 0.59 eV below r²SCAN's, and its conduction-band bottom 0.46 eV above r²SCAN's, whose gap is 1.37 eV with the supercell's settings. Unless it is said below, a deep level stays put while those edges move, so its depth changes by that edge's shift.", "The formation energies and levels are from single points in our DFT code with r²SCAN, at the same k-point, on the structures that VASP relaxed: the perfect cell's and the defect's at a charge of +1, and also as the trapped electron distorts it. The elements' energies are our DFT code's too, as the chemical potentials are. The structures, the spins, the orbitals that decide which states count and the relaxation that follows a capture are VASP's. So are r²SCAN's own gap and band edges above, and the energy by which the perfect crystal traps a carrier, which therefore compares only roughly with the energies here.", "It isn't known whether the defect can turn negative.", "At a charge of +1, it has 1 V at 2.15 Å, where O had 1 V at 1.60 Å, and lies 0.6 Å off the site. At a charge of 0 the defect has the localised electron. 76% of its orbital is on one V. The V's 4 bonds to O, of 1.68 to 1.96 Å, change by between −0.01 and +0.08 Å, and its bond to Cl, of 2.15 Å, lengthens by 0.03 Å.", "These energies put the crystal 9 meV per atom above its competing phases of other formulas, which is within the functional's error, so it is taken as level with them, which narrows the chemical potentials' range or fixes them.", "The following capture's numbers are only for information, and aren't settled, since the energy of one of its two charges isn't. At a charge of 0 the defect can capture a hole from the valence-band top, which frees 2.22 eV. The atoms then move, by 1.7 amu^½ Å in mass-weighted distance, and give 0.68 eV to phonons, so the emission peaks at 1.54 eV. Of that relaxation, 0.25 eV is the correction for the cell's size, mostly for the ions' polarisation beyond it. The motion and its forces are only those within the cell. By the forces that set off that motion, the phonons' mean energy is 80 meV, and so the Huang–Rhys factor is 8.5. That makes the band 0.55 eV wide at half its height in the cold, and 0.57 eV at 300 K. The two states' parabolas cross 0.88 eV up, which is the classical barrier to capture without light. Any error in HSE06's gap passes into these energies.", "At a charge of −1 the extra electrons spread widely from each of the search's usual starting structures that settled in PBEsol, whose conduction band lies too low. So three distorted starting structures were relaxed again at a k-point where that band lies 0.27 eV higher. None gave a settled structure with those electrons localised in the gap. A DX centre isn't ruled out.", "An electron traps itself beside it by 0.22 eV, and in the perfect crystal by perhaps 0.18 eV, both by VASP, so the defect hardly binds it, and the energy and levels at a charge of 0 aren't counted.", "These numbers aren't settled, and are only for information. With the Fermi level at the valence-band top, the formation energy came out at 1.41 eV at a charge of 0. A localised carrier's energy is from an orbital of the distorted cell without it, and moves with its band edge from r²SCAN to HSE06. Counted from the valence-band top, the runs put the level (+1/0) at 2.22 eV.", "Cl₂ and O₂ are taken as no richer than at 1000 K and 1 bar, and all else is at 0 K. With the Fermi level less than 0.81 eV above the valence-band top its energy is below zero, so it would form until it had pushed the Fermi level back. The supercell's shape and volume were held, and the strain around this Cl reaches its images, so the formation energies may be too high or too low."]}, "run_times": {"this_property": ["Our DFT code, r²SCAN single point (60 atoms, 18 k-points): 47 s on 4 vCPUs (Intel Xeon 6975P-C).", "Our DFT code, HSE06 single point (60 atoms, 12 k-points): 5.7 min on 32 vCPUs (Intel Xeon).", "Our DFT code, r²SCAN single point with band energies (60 atoms, 24 k-points, bands at 4 k-points): 18 s on 16 vCPUs (AMD EPYC).", "Our DFT code, r²SCAN DFPT Γ-point phonons, permittivity and Born charges with their ground state (60 atoms, 32 k-points, further k-points of its own for the field's response): 32 min on 16 vCPUs (AMD EPYC).", "pydefect, finite-size charge corrections, 14 runs: 2 to 6 s each on 4 vCPUs, summing to 42 s.", "Our DFT code, r²SCAN single point, 3 runs (120 atoms, 1 k-point): from 53 s to 2.9 min (charged cell) on 4 vCPUs (Intel Xeon), summing to 5.5 min.", "Our DFT code, r²SCAN single point with band energies (60 atoms, 24 k-points, bands at 12 k-points): 86 s on 4 vCPUs (Intel Xeon).", "Its runs, timed or not, include those on the perfect crystal, and any on an element, but not those behind its hull of competing phases."]}}